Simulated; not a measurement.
{"material": "amorphous SiO₂/largely crystalline HfO₂ with an oxide layer of 50% In and 50% La, at 10.9×10¹⁴ cations/cm²", "family": "thinner and thicker dipole layers between amorphous silica and largely crystalline hafnia", "design": {"dopant": "In", "codopant": "La", "share": 50, "cations": 12}, "added_cations_1e14_per_cm2": {"In": 5.44, "La": 5.44}, "method": "Learned potentials made this structure. NEP89 quenched the two films, and PET-MAD relaxed them, and then, with every mass set to 25 u, melted the middle of the stack at 5000 K, held it at 3200 K for 4.5 ps, cooled it to 1400 K in 9 ps and then to 100 K, and relaxed it. r²SCAN at 500 eV (PAW, Γ point, dipole correction) then relaxed it for up to 12 steps, towards 0.12 eV/Å. Atoms tagged 0 stayed where the potentials put them, and those tagged 2 moved as one body. The undoped stacks' and crystalline oxides' values were calculated beforehand in the DFT code, with the same PAW files. A threshold shift is the vacuum step of a blank, which is the same stack with a layer of HfO₂, less this stack's. The blank's layer has as many cations as this one. What HSE06 adds to the blank is taken from a blank with eight. No cell was tested for whether bonds still join the silica to the hafnia.", "check_against_measurements": "At this dose the method failed its check. With La, Al and Y, mean shifts from the blank were 0.37 V off, where predicting no shift gives 0.29, though the three came out in the measured order. From the stack with no layer, which wasn't the check's zero, they were 0.20 V off. The measured values were interpolated or scaled from other doses, and the other elements and quantities are unchecked at this one. No measured shift was compared for In. Measured with La alone, in other stacks: −55 mV for each 10¹⁴/cm² (Suarez-Segovia et al., IEEE Electron Device Letters), and −0.35 V from a cap of unknown dose (Sato et al., VLSI Symposium 2008).", "limits": "There is no silicon channel, gate metal or fixed charge, and the layer was put at the interface by hand. The potentials have no explicit long-range electrostatics. PET-MAD's energies favour large dipoles more than r²SCAN's do, so it probably exaggerates differences between layers. The slab's free faces can set its gap. The melt's height is fixed by an assumed volume for each oxide, which the added thickness mostly repeats.", "note": "This is one small glass. Its step scatters from glass to glass by 0.6 to 1.2 V, depending on the layer, so only the mean of many is a prediction. A state's shares are as the DFT code divides it among the atoms, and another division would give other shares.", "zero_of_the_shifts": "The blank only adds HfO₂ to HfO₂, which should shift nothing, yet its vacuum step lies 0.41 ± 0.05 V from that of the stack with no layer, for an unknown cause. So the zero of these shifts is unsure by about that much, and those from the blank were mostly more negative than the measured ones.", "threshold_shift_of_all_cells_V": {"mean": -0.712, "standard_error": 0.066, "cells": 126, "mean_from_the_stack_with_no_layer": -0.309}, "r2SCAN": {"vacuum_step_hafnia_less_silica_eV": -1.096, "slab_gap_eV": 3.568, "highest_filled_state_shares": {"O": 0.92, "Si": 0.0, "Hf": 0.02, "In": 0.02, "La": 0.04}, "lowest_empty_state_shares": {"O": 0.56, "Si": 0.02, "Hf": 0.07, "In": 0.31, "La": 0.04}, "threshold_shift_V": -0.59, "largest_force_left_eV_per_angstrom": 0.408, "dopants": {"In": {"effective_coordination_number": 4.61, "oxygen_bond_angstrom": 2.115, "share_of_its_oxygens_on_Si": 0.3, "share_of_its_oxygens_on_Hf": 0.61}, "La": {"effective_coordination_number": 5.02, "oxygen_bond_angstrom": 2.4, "share_of_its_oxygens_on_Si": 0.34, "share_of_its_oxygens_on_Hf": 0.66}}, "Si_O_Si_bridges": 41, "oxygens_on_one_Si": 14, "O_O_bonds": 0}, "structure_from_the_learned_potentials": {"cell_angstrom": [10.5, 10.5, 31.0], "elements": "O O O O O Si O Si O O O O Si O Si O Si O Si O O O O Si O Si Si Si O Si O O O Si O Si Si O Si Si O O Si O O Si O Si O O O O O O O Si Si O O O O Si O O O O O O Si O O Si O Hf O O O O Hf Hf O O Hf O O Hf O O Hf O Hf O O O O O Hf O Hf O O O O O O O Hf O O O Hf Hf Hf O O Hf O Hf Hf O O O Hf Hf Hf O O O O O O Hf Hf Hf O O Hf O O O O O O Hf In In O In La O O La O O La O O In O O O O La O O In O O O In La O La O", "tags": "000101110101011001100000000101101110000000101101110011000101111110111101122221211211221121212222121122221221211221121212221111222112111211111212111111111111111111111111111111", "positions_angstrom": [[1.98, 3.914, 8.112], [7.871, 2.614, 8.23], [5.545, 5.747, 6.734], [5.492, 8.317, 10.653], [4.013, 0.08, 6.154], [1.968, 1.372, 12.249], [4.077, 6.332, 9.56], [1.834, 4.284, 11.448], [9.98, 6.447, 5.352], [7.047, 4.416, 13.077], [4.756, 4.007, 8.502], [3.25, 1.75, 13.184], [0.583, 4.335, 8.842], [7.283, 9.874, 9.65], [5.094, 8.849, 15.289], [0.914, 9.46, 9.091], [7.845, 2.907, 6.615], [0.857, 0.568, 13.082], [2.323, 10.114, 9.613], [8.814, 4.104, 6.094], [8.344, 1.584, 5.779], [6.611, 7.559, 8.411], [1.002, 4.284, 5.698], [5.262, 9.753, 6.77], [1.362, 9.98, 6.578], [8.335, 0.04, 6.302], [10.143, 5.045, 6.192], [8.406, 10.12, 10.778], [5.351, 8.254, 6.146], [6.542, 3.639, 14.46], [7.716, 10.418, 12.285], [2.798, 0.661, 8.405], [8.297, 5.888, 11.316], [7.563, 9.534, 13.682], [1.253, 2.786, 11.769], [9.176, 7.733, 5.99], [5.084, 4.227, 6.932], [10.095, 8.07, 7.287], [2.203, 3.553, 6.524], [0.196, 9.522, 7.643], [6.27, 3.27, 6.364], [4.989, 9.603, 8.357], [3.688, 2.36, 14.653], [9.394, 0.018, 7.557], [9.037, 1.078, 10.354], [4.509, 4.798, 9.901], [2.123, 1.965, 6.219], [4.039, 7.585, 10.623], [8.647, 10.271, 14.69], [5.554, 7.286, 15.183], [6.756, 10.362, 6.641], [8.835, 9.25, 5.373], [3.792, 6.912, 12.029], [7.35, 2.28, 14.542], [10.26, 2.956, 9.014], [2.582, 0.539, 6.806], [6.294, 7.138, 6.864], [3.036, 8.729, 10.077], [7.734, 7.048, 6.183], [3.53, 8.933, 14.801], [8.157, 3.328, 10.85], [7.329, 4.657, 11.459], [5.895, 4.723, 10.722], [1.518, 5.145, 12.786], [2.362, 0.56, 10.917], [10.331, 5.324, 7.795], [3.33, 4.151, 10.847], [0.877, 5.0, 10.297], [8.793, 2.494, 9.572], [4.91, 3.461, 14.464], [3.7, 4.014, 6.116], [6.119, 8.84, 9.276], [5.266, 9.377, 16.844], [1.819, 7.327, 24.12], [5.316, 0.644, 25.648], [0.068, 0.957, 23.822], [5.315, 3.451, 25.586], [2.231, 2.017, 17.984], [8.82, 2.077, 24.115], [0.801, 4.757, 14.728], [0.73, 4.431, 16.822], [1.816, 0.644, 25.643], [7.012, 9.006, 21.632], [10.433, 2.064, 19.922], [5.32, 8.704, 25.594], [5.32, 7.328, 24.124], [1.645, 7.528, 21.941], [1.218, 8.078, 13.384], [3.57, 9.992, 25.219], [1.313, 4.601, 20.8], [0.07, 9.994, 25.218], [5.441, 10.107, 21.462], [3.568, 0.958, 23.828], [8.819, 5.892, 25.645], [5.314, 5.89, 25.648], [7.073, 8.736, 23.643], [7.218, 3.281, 21.422], [0.068, 6.21, 23.826], [3.565, 9.4, 21.489], [4.101, 1.222, 15.692], [1.817, 5.89, 25.641], [3.568, 6.211, 23.825], [1.815, 3.451, 25.58], [7.068, 6.212, 23.832], [6.609, 5.093, 20.522], [3.562, 3.48, 23.63], [0.066, 4.74, 25.21], [1.62, 10.027, 21.456], [0.068, 8.731, 23.64], [8.463, 5.598, 18.434], [0.708, 2.353, 16.682], [3.564, 4.741, 25.212], [5.317, 2.076, 24.119], [8.793, 2.165, 22.036], [5.486, 2.451, 21.967], [7.07, 9.994, 25.224], [10.499, 9.841, 19.362], [1.817, 2.076, 24.112], [10.483, 8.838, 21.288], [1.822, 8.702, 25.589], [8.817, 3.452, 25.584], [0.063, 3.482, 23.627], [1.968, 6.386, 20.29], [5.2, 6.592, 20.202], [0.046, 3.252, 21.535], [7.043, 7.795, 19.91], [7.066, 3.485, 23.633], [7.069, 0.962, 23.834], [8.82, 8.703, 25.597], [0.355, 8.689, 16.347], [5.538, 6.422, 18.143], [7.067, 4.742, 25.217], [8.538, 6.229, 20.384], [8.815, 0.864, 19.452], [8.981, 4.621, 21.377], [8.823, 0.645, 25.645], [9.398, 10.02, 16.561], [1.724, 2.2, 22.024], [3.555, 0.579, 20.002], [7.394, 2.288, 19.664], [0.618, 0.595, 15.762], [3.577, 8.734, 23.638], [5.467, 7.481, 22.009], [8.82, 7.33, 24.125], [6.731, 8.241, 17.821], [6.752, 4.595, 17.91], [2.005, 6.402, 18.312], [1.47, 9.637, 14.655], [4.674, 1.109, 17.841], [5.113, 3.402, 17.912], [9.455, 8.972, 10.974], [3.535, 3.084, 21.095], [8.287, 7.938, 16.515], [6.077, 9.694, 14.281], [10.405, 6.677, 17.321], [3.604, 7.952, 20.123], [7.887, 10.081, 18.101], [3.012, 7.103, 13.816], [3.741, 5.265, 20.208], [9.589, 1.41, 17.531], [6.936, 4.72, 15.682], [2.354, 5.998, 15.374], [3.314, 4.926, 17.177], [8.656, 10.056, 21.103], [9.73, 5.961, 14.721], [1.533, 0.724, 19.609], [10.334, 3.025, 14.785], [8.755, 7.573, 21.974], [10.38, 7.124, 19.958], [7.628, 6.614, 14.95], [9.2, 1.828, 13.291], [2.441, 3.208, 15.31], [10.012, 7.141, 12.113], [8.038, 8.009, 13.438]]}, "structure_after_r2SCAN": {"cell_angstrom": [10.5, 10.5, 31.0], "elements": "O O O O O Si O Si O O O O Si O Si O Si O Si O O O O Si O Si Si Si O Si O O O Si O Si Si O Si Si O O Si O O Si O Si O O O O O O O Si Si O O O O Si O O O O O O Si O O Si O Hf O O O O Hf Hf O O Hf O O Hf O O Hf O Hf O O O O O Hf O Hf O O O O O O O Hf O O O Hf Hf Hf O O Hf O Hf Hf O O O Hf Hf Hf O O O O O O Hf Hf Hf O O Hf O O O O O O Hf In In O In La O O La O O La O O In O O O O La O O In O O O In La O La O", "tags": "000101110101011001100000000101101110000000101101110011000101111110111101122221211211221121212222121122221221211221121212221111222112111211111212111111111111111111111111111111", "positions_angstrom": [[1.98, 3.914, 8.112], [7.871, 2.614, 8.23], [5.545, 5.747, 6.734], [5.503, 8.326, 10.647], [4.013, 0.08, 6.154], [1.964, 1.422, 12.218], [4.077, 6.374, 9.486], [1.872, 4.324, 11.388], [9.98, 6.447, 5.352], [7.044, 4.635, 12.977], [4.756, 4.007, 8.502], [3.263, 1.754, 13.139], [0.583, 4.335, 8.842], [7.284, 9.893, 9.583], [5.042, 8.927, 15.069], [0.914, 9.46, 9.091], [7.845, 2.907, 6.615], [0.813, 0.676, 13.056], [2.32, 10.12, 9.615], [8.814, 4.104, 6.094], [8.344, 1.584, 5.779], [6.611, 7.559, 8.411], [1.002, 4.284, 5.698], [5.262, 9.753, 6.77], [1.362, 9.98, 6.578], [8.335, 0.04, 6.302], [10.143, 5.045, 6.192], [8.38, 10.172, 10.721], [5.351, 8.254, 6.146], [6.475, 3.774, 14.287], [7.654, 10.506, 12.183], [2.798, 0.661, 8.405], [8.343, 5.976, 11.128], [7.594, 9.65, 13.605], [1.28, 2.834, 11.703], [9.176, 7.733, 5.99], [5.084, 4.227, 6.932], [10.095, 8.07, 7.287], [2.203, 3.553, 6.524], [0.196, 9.522, 7.643], [6.27, 3.27, 6.364], [4.989, 9.603, 8.357], [3.688, 2.456, 14.572], [9.394, 0.018, 7.557], [9.018, 1.134, 10.333], [4.517, 4.851, 9.861], [2.123, 1.965, 6.219], [4.049, 7.592, 10.593], [8.686, 10.424, 14.548], [5.495, 7.366, 14.878], [6.756, 10.362, 6.641], [8.835, 9.25, 5.373], [3.809, 6.858, 11.962], [7.246, 2.397, 14.321], [10.26, 2.956, 9.014], [2.582, 0.539, 6.806], [6.294, 7.138, 6.864], [3.048, 8.747, 10.071], [7.734, 7.048, 6.183], [3.51, 9.084, 14.549], [8.158, 3.398, 10.826], [7.357, 4.785, 11.356], [5.921, 4.819, 10.637], [1.564, 5.215, 12.688], [2.35, 0.567, 10.915], [10.331, 5.324, 7.795], [3.366, 4.175, 10.806], [0.897, 5.034, 10.259], [8.784, 2.54, 9.562], [4.844, 3.619, 14.283], [3.7, 4.014, 6.116], [6.122, 8.844, 9.267], [5.112, 9.351, 16.652], [1.682, 7.384, 23.772], [5.179, 0.701, 25.299], [-0.069, 1.014, 23.473], [5.178, 3.508, 25.237], [2.001, 2.433, 17.891], [8.682, 2.134, 23.767], [0.76, 4.834, 14.552], [0.582, 4.548, 16.608], [1.679, 0.701, 25.294], [6.896, 9.059, 21.286], [10.345, 1.987, 19.623], [5.183, 8.761, 25.246], [5.183, 7.385, 23.776], [1.546, 7.602, 21.66], [1.285, 8.159, 13.187], [3.432, 10.05, 24.871], [1.153, 4.614, 20.438], [-0.067, 10.052, 24.869], [5.331, 10.156, 21.003], [3.431, 1.015, 23.479], [8.682, 5.949, 25.297], [5.177, 5.947, 25.299], [6.936, 8.793, 23.294], [7.063, 3.352, 21.11], [-0.069, 6.267, 23.477], [3.438, 9.464, 21.069], [4.22, 1.417, 15.666], [1.68, 5.948, 25.292], [3.431, 6.268, 23.477], [1.678, 3.508, 25.232], [6.931, 6.269, 23.484], [6.514, 5.172, 20.281], [3.425, 3.538, 23.282], [-0.071, 4.797, 24.862], [1.431, 10.015, 20.803], [-0.069, 8.788, 23.291], [8.388, 5.644, 18.174], [0.494, 2.478, 16.512], [3.427, 4.798, 24.863], [5.18, 2.134, 23.77], [8.629, 2.171, 21.657], [5.328, 2.506, 21.607], [6.933, 10.051, 24.875], [10.219, 9.952, 18.497], [1.68, 2.133, 23.763], [10.355, 8.814, 21.092], [1.685, 8.759, 25.241], [8.68, 3.51, 25.236], [-0.074, 3.539, 23.278], [1.859, 6.404, 20.031], [5.086, 6.616, 19.896], [-0.078, 3.238, 21.177], [6.946, 7.827, 19.622], [6.929, 3.542, 23.284], [6.932, 1.019, 23.486], [8.683, 8.76, 25.249], [0.25, 8.683, 15.94], [5.464, 6.439, 17.889], [6.93, 4.799, 24.868], [8.433, 6.248, 20.096], [8.644, 0.99, 19.163], [8.869, 4.632, 21.072], [8.686, 0.702, 25.296], [9.411, 10.058, 16.526], [1.602, 2.222, 21.702], [3.441, 0.525, 19.501], [7.201, 2.411, 19.3], [0.748, 0.599, 15.914], [3.44, 8.792, 23.289], [5.364, 7.568, 21.678], [8.683, 7.387, 23.777], [6.626, 8.283, 17.574], [6.668, 4.628, 17.668], [1.9, 6.471, 18.098], [1.416, 9.716, 14.51], [5.143, 1.095, 17.698], [5.013, 3.458, 17.812], [9.46, 9.068, 10.932], [3.365, 3.043, 20.628], [8.239, 8.071, 16.345], [6.112, 9.815, 14.216], [10.349, 6.775, 17.073], [3.495, 7.968, 19.821], [7.505, 10.308, 17.873], [3.034, 7.158, 13.743], [3.623, 5.287, 19.963], [9.297, 1.628, 17.212], [6.89, 4.813, 15.526], [2.282, 6.05, 15.256], [3.116, 4.782, 17.072], [8.632, 10.037, 20.723], [9.67, 6.018, 14.463], [1.421, 0.66, 18.938], [10.308, 3.07, 14.596], [8.605, 7.599, 21.686], [10.273, 7.228, 19.721], [7.588, 6.693, 14.727], [9.11, 1.918, 13.109], [2.384, 3.27, 15.144], [10.062, 7.211, 12.009], [8.051, 8.134, 13.31]]}, "run_times": ["melt and quench of 2 cells with the learned potential PET-MAD, 64 runs (174 atoms): 2,218 to 4,965 s each on 4 vCPUs (AMD EPYC, Intel Xeon).", "r²SCAN relaxation, 128 runs (174 atoms): 149 to 1,180 s each on 16 vCPUs (AMD EPYC, Intel Xeon).", "HSE06 single point, 4 runs (174 atoms): 470 to 795 s each on 16 vCPUs (AMD EPYC, Intel Xeon)."]}